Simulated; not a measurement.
{"formula": "Mg4VO5", "space_group": "I4/m", "property": "infrared spectrum", "method": {"name": "r²SCAN+U (U = 1 eV on V), from the harmonic vibrations at Γ and the Born charges, with those charges from Berry phases, and with the electronic permittivity in HSE06", "program": "dft", "known_error": "In our tests of r²SCAN on 200 measured infrared and Raman lines of 41 crystals, half of the frequencies were within 1.6% and nine in ten within 7%, soft ones worst, but no intensity was compared with a measurement; none of those tests was on a magnet."}, "notes": ["In our tests HSE06's electronic permittivity was 5% below the measured one in MnO, and 7 to 25% below PBEsol+U's in four oxides.", "By symmetry, the optical modes are 4Ag + 4Bg + 2Eg, seen in Raman spectra alone; 3Au + 5Eu, seen in infrared spectra alone; and 2Bu, seen in neither.", "The lines are at their harmonic, transverse frequencies. Stability away from Γ wasn't calculated. Intensities are areas, averaged over directions and for a mole of the formula as it's written. A relative one has the largest as 100, and is null where symmetry forbids the line. Brackets give the direction of the field that is absorbed. Only the main shares of the kinetic energy are given. A line with no motion named may still stretch bonds.", "The remaining notes are on the crystal's structure and ground state.", "A non-collinear magnetic order, of which none was calculated, may be lower.", "In our tests on oxides, the gap in r²SCAN with a U missed measured ones by 0.5 eV on average, and was about as often too wide as too narrow.", "r²SCAN+U can choose the wrong magnetic order, or give one to a crystal that really has none."], "caution": "Some of these results are doubtful; see the notes after them.", "structure": {"cell": {"a": 6.692, "c": 4.237}, "sites": [["Mg", "8h", 0.1995, 0.3988, 0], ["V", "2a", 0, 0, 0], ["O", "2b", 0, 0, 0.5], ["O", "8h", 0.1035, 0.6944, 0]], "relaxed_in": "r²SCAN+U (U = 1 eV on V)", "starting_structure": "a calculated one from the Alexandria database"}, "values": {"infrared_active_lines": 8, "strongest_line_cm-1": 430, "its_intensity_km_per_mol": 1772, "total_intensity_km_per_mol": 5880, "highest_polar_longitudinal_frequency_cm-1": 705, "lines": [{"frequency_cm-1": 272, "symmetry": "Au (∥ c)", "relative_intensity": 3, "raman_active": false, "kinetic_energy": "V 57%, Mg 25%, O 18%"}, {"frequency_cm-1": 289, "symmetry": "Eu (⊥ c)", "relative_intensity": 3, "raman_active": false, "kinetic_energy": "V 53%, Mg 43%"}, {"frequency_cm-1": 299, "symmetry": "Bg", "relative_intensity": null, "raman_active": true, "kinetic_energy": "Mg 99%"}, {"frequency_cm-1": 315, "symmetry": "Ag", "relative_intensity": null, "raman_active": true, "kinetic_energy": "Mg 98%"}, {"frequency_cm-1": 336, "symmetry": "Eg", "relative_intensity": null, "raman_active": true, "kinetic_energy": "Mg 95%"}, {"frequency_cm-1": 338, "symmetry": "Bu", "relative_intensity": null, "raman_active": false, "kinetic_energy": "Mg 97%"}, {"frequency_cm-1": 369, "symmetry": "Eu (⊥ c)", "relative_intensity": 16, "raman_active": false, "kinetic_energy": "Mg 63%, O 27%"}, {"frequency_cm-1": 386, "symmetry": "Au (∥ c)", "relative_intensity": 81, "raman_active": false, "kinetic_energy": "O 66%, Mg 33%", "motion": "stretches Mg–O"}, {"frequency_cm-1": 402, "symmetry": "Eu (⊥ c)", "relative_intensity": 83, "raman_active": false, "kinetic_energy": "O 68%, Mg 31%", "motion": "stretches Mg–O"}, {"frequency_cm-1": 410, "symmetry": "Ag", "relative_intensity": null, "raman_active": true, "kinetic_energy": "Mg 97%", "motion": "stretches Mg–O"}, {"frequency_cm-1": 418, "symmetry": "Bg", "relative_intensity": null, "raman_active": true, "kinetic_energy": "Mg 89%"}, {"frequency_cm-1": 429, "symmetry": "Ag", "relative_intensity": null, "raman_active": true, "kinetic_energy": "O 97%"}, {"frequency_cm-1": 430, "symmetry": "Eu (⊥ c)", "relative_intensity": 100, "raman_active": false, "kinetic_energy": "O 69%, Mg 19%", "motion": "stretches Mg–O"}, {"frequency_cm-1": 449, "symmetry": "Eg", "relative_intensity": null, "raman_active": true, "kinetic_energy": "O 95%", "motion": "stretches Mg–O"}, {"frequency_cm-1": 461, "symmetry": "Bu", "relative_intensity": null, "raman_active": false, "kinetic_energy": "O 97%", "motion": "stretches Mg–O"}, {"frequency_cm-1": 486, "symmetry": "Bg", "relative_intensity": null, "raman_active": true, "kinetic_energy": "O 91%"}, {"frequency_cm-1": 504, "symmetry": "Bg", "relative_intensity": null, "raman_active": true, "kinetic_energy": "O 96%"}, {"frequency_cm-1": 512, "symmetry": "Eu (⊥ c)", "relative_intensity": 19, "raman_active": false, "kinetic_energy": "O 96%"}, {"frequency_cm-1": 527, "symmetry": "Au (∥ c)", "relative_intensity": 27, "raman_active": false, "kinetic_energy": "O 80%, V 20%", "motion": "stretches V–O"}, {"frequency_cm-1": 560, "symmetry": "Ag", "relative_intensity": null, "raman_active": true, "kinetic_energy": "O 97%"}]}, "ground_state": {"method": "r²SCAN+U", "program": "dft", "energy_above_hull_meV_per_atom": 12, "magnetic_order": "antiferromagnetic"}, "notes_on_the_results": {"notes": ["The second strongest line, at 402 cm⁻¹, is 83% as strong as the strongest, so a small error could make them change places.", "The Born charges, as means over directions and each element's atoms, are 2.05 for Mg, 1.72 for V and −1.98 for O.", "The remaining notes are on the crystal's structure and ground state.", "The lowest calculated mixture of competing phases rests on the fitted energy of V, with which that metal's compounds are usually off by 0.1 eV for each of its atoms, and seldom by over 0.3. Alloys and other metal-rich compounds of V are left out in r²SCAN+U, and one of them might lower the mixture."]}, "run_times": {"this_property": ["r²SCAN+U finite-difference Γ-point phonons with their ground state (40 atoms, 45 k-points, spin-polarised): 35 min on 16 vCPUs (AMD EPYC).", "r²SCAN+U single point with Berry-phase polarisation, 17 runs (40 atoms, 4×4×4 k-mesh, spin-polarised): 84 s to 4.4 min each on 16 vCPUs (AMD EPYC), summing to 61 min.", "HSE06 single point (40 atoms, 3×3×3 k-mesh, spin-polarised): 46 s on 16 vCPUs (AMD EPYC).", "HSE06 DFPT permittivity and Born charges with their ground state (40 atoms, 3×3×3 k-mesh, spin-polarised): 20 min on 32 vCPUs (AMD EPYC).", "Together these used 36 vCPU-hours."]}}